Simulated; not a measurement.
{"formula": "Yb2RuH6", "space_group": "Fm-3m", "property": "plasma frequency and Fermi velocity", "method": {"name": "r²SCAN", "program": "The DFT code and BoltzTraP2 26.3.1", "known_error": "In our tests on 28 metals, its plasma frequencies missed the measured ones by 13% in the median and were mostly too high, most of all in the magnets Fe and FeSn, at 1.7 and 2.6 times the measured."}, "notes": ["BoltzTraP2 interpolated the bands from 195 irreducible k-points. The sums over the Fermi surface are at 300 K, without spin–orbit coupling. The plasma frequency is Drude's, unscreened. All electrons are taken to have one mean free path λ, which isn't calculated. Correlations that make electrons heavier are left out.", "The remaining notes are on the crystal's structure and ground state.", "r²SCAN binds trivalent Yb too weakly, by about 0.6 eV for each Yb atom beyond its usual error, and divalent YbCl₂ by 0.4, in our tests against measurement."], "caution": "Some of these results are doubtful; see the notes after them.", "structure": {"cell": {"a": 7.127}, "sites": [["Yb", "8c", 0.25, 0.25, 0.25], ["Ru", "4a", 0, 0, 0], ["H", "24e", 0.2407, 0, 0]], "relaxed_in": "r²SCAN", "starting_structure": "a calculated one from the Materials Project"}, "values": {"plasma_frequency_eV": 0.7, "rms_fermi_velocity_1e5_m_per_s": 0.96, "resistivity_times_mean_free_path_1e-16_ohm_m2": 163}, "ground_state": {"method": "r²SCAN", "program": "dft", "energy_above_hull_meV_per_atom": 0, "magnetic_order": "none"}, "notes_on_the_results": {"notes": ["On their own k-mesh, these sums have 0.20 states per eV and atom at the Fermi level.", "r²SCAN puts ytterbium's filled 4f states too high, so the real crystal may be a semiconductor, with no Fermi surface.", "The remaining notes are on the crystal's structure and ground state.", "r²SCAN puts ytterbium's filled 4f states too high, which often closes a gap. In that functional the crystal's electrons nearly fill whole bands, so the real one may well be a semiconductor.", "Spin–orbit coupling takes the ground state's density of states at the Fermi level from 0.32 to 1.13 per eV per atom. So large a change may come from a sharp peak, and is then unreliable."]}, "run_times": {"this_property": ["r²SCAN single point with band energies, 3 runs (9 atoms, 8×8×8 k-mesh): from 8 s (bands at 35 k-points) to 11 s (bands at 195 k-points) on 4 vCPUs (AMD EPYC), summing to 28 s.", "r²SCAN single point with band energies, 2 runs (9 atoms, 8×8×8 k-mesh, bands at 320 k-points): 7 s each on 16 vCPUs (AMD EPYC).", "BoltzTraP2, band interpolation and Boltzmann transport, 3 runs (9 atoms, 15 bands): from 9 s (35 irreducible k-points) to 9 s (195 irreducible k-points) on 4 vCPUs (AMD EPYC), summing to 27 s.", "Together these used 7.4 vCPU-minutes."]}}